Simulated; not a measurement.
{"material": "amorphous SiO₂/largely crystalline HfO₂ with an oxide layer of 75% Sn and 25% Lu", "family": "dipole layers between amorphous silica and largely crystalline hafnia", "design": {"dopant": "Lu", "codopant": "Sn", "share": 75}, "added_cations_1e14_per_cm2": {"Lu": 1.81, "Sn": 5.44}, "method": "Learned potentials made this structure. NEP89 quenched the two films, and PET-MAD relaxed them, and then, with every mass set to 25 u, melted the middle of the stack at 5000 K, held it at 3200 K for 4.5 ps, cooled it to 1400 K in 9 ps and then to 100 K, and relaxed it. r²SCAN at 500 eV (PAW, Γ point, dipole correction) then relaxed it for up to 12 steps, towards 0.12 eV/Å. Atoms tagged 0 stayed where the potentials put them, and those tagged 2 moved as one body. The undoped stacks' and crystalline oxides' values were calculated beforehand in the DFT code, with the same PAW files. A threshold shift is the vacuum step of a blank, which is the same stack with a layer of HfO₂, less this stack's.", "check_against_measurements": "This method missed its check: for six elements, differences between mean shifts were 0.32 V off, where 0.25 was allowed and predicting no change gives 0.44. That supports a large change's direction, and not its size. The other quantities are unchecked. No measured shift was compared for Lu. No measured shift was compared for Sn.", "limits": "There is no silicon channel, gate metal or fixed charge, and the layer was put at the interface by hand. The potentials have no explicit long-range electrostatics. PET-MAD's energies favour large dipoles more than r²SCAN's do, so it probably exaggerates differences between layers. The slab's free faces can set its gap. The melt's height is fixed by an assumed volume for each oxide, which the added thickness mostly repeats.", "note": "This is one small glass. Its step scatters from glass to glass by 0.6 to 1.2 V, depending on the layer, so only the mean of many is a prediction. A state's shares are as the DFT code divides it among the atoms, and another division would give other shares.", "zero_of_the_shifts": "The blank only adds HfO₂ to HfO₂, which should shift nothing, yet its vacuum step lies 0.26 ± 0.05 V from that of the stack with no layer, for an unknown cause. So the zero of these shifts is unsure by about that much, and those from the blank were mostly more negative than the measured ones. This layer's mean shift is negative from the blank and positive from the stack with no layer, so the calculation doesn't show which way it moves a threshold.", "threshold_shift_of_all_cells_V": {"mean": -0.09, "standard_error": 0.071, "cells": 122, "mean_from_the_stack_with_no_layer": 0.162}, "r2SCAN": {"vacuum_step_hafnia_less_silica_eV": -1.072, "slab_gap_eV": 2.21, "highest_filled_state_shares": {"Si": 0.0, "O": 0.9, "Hf": 0.04, "Sn": 0.0, "Lu": 0.05}, "lowest_empty_state_shares": {"Si": 0.05, "O": 0.58, "Hf": 0.01, "Sn": 0.36, "Lu": 0.0}, "threshold_shift_V": -0.95, "largest_force_left_eV_per_angstrom": 0.097, "dopants": {"Lu": {"effective_coordination_number": 5.47, "oxygen_bond_angstrom": 2.217, "share_of_its_oxygens_on_Si": 0.09, "share_of_its_oxygens_on_Hf": 0.91}, "Sn": {"effective_coordination_number": 4.7, "oxygen_bond_angstrom": 2.021, "share_of_its_oxygens_on_Si": 0.64, "share_of_its_oxygens_on_Hf": 0.32}}, "Si_O_Si_bridges": 38, "oxygens_on_one_Si": 20, "O_O_bonds": 0}, "structure_from_the_learned_potentials": {"cell_angstrom": [10.5, 10.5, 29.0], "elements": "Si O Si O Si O Si Si O O O Si O Si O O O Si O O O O Si O Si O O O O Si O O O O O O Si Si Si Si Si O O O O O Si O O O O O O O O O Si O O O Si Si O O O Si O Si O O Si Si O O Hf Hf O O Hf O Hf O O O O Hf Hf O Hf O Hf O O Hf O O O O O Hf O Hf O O O O Hf O O O O Hf O O Hf O O Hf Hf O O Hf O Hf Hf O Hf O O O Hf O O O Hf O O O O O O Hf Hf O O O O Sn Lu O O O O O O O Sn O Sn Sn O O Lu Sn O Sn O", "tags": "01010000111111011111110110011001001011101000011110000010000101001101001012122112212112211222111221112121111122121111221112221212122122122212122211111111111111111111111", "positions_angstrom": [[3.743, 9.258, 7.15], [4.427, 3.988, 10.739], [0.996, 9.025, 6.308], [1.464, 9.988, 10.145], [5.669, 6.847, 7.316], [3.729, 0.395, 7.363], [1.188, 6.043, 5.989], [9.689, 3.949, 5.758], [4.422, 10.043, 12.151], [9.019, 8.897, 12.469], [6.05, 7.436, 12.945], [8.721, 1.321, 9.191], [1.398, 7.404, 10.149], [9.939, 3.496, 10.751], [6.398, 7.084, 8.741], [9.858, 6.651, 18.308], [2.348, 3.872, 12.284], [7.835, 5.178, 12.228], [0.24, 4.504, 9.768], [5.602, 1.565, 10.69], [3.834, 2.938, 15.145], [0.376, 2.425, 11.472], [3.985, 4.706, 6.11], [5.568, 1.559, 13.298], [1.348, 2.701, 12.764], [5.349, 4.508, 5.185], [6.988, 3.467, 7.018], [8.766, 2.77, 9.94], [7.3, 2.695, 15.094], [10.188, 5.199, 8.423], [9.614, 4.097, 7.385], [6.906, 10.119, 11.684], [8.946, 6.193, 8.708], [3.477, 3.138, 6.349], [0.797, 6.451, 12.697], [4.702, 2.614, 8.43], [3.714, 4.685, 12.032], [6.964, 6.71, 16.407], [4.436, 2.493, 10.043], [4.295, 1.884, 7.046], [3.216, 3.704, 16.395], [2.595, 9.152, 6.001], [4.532, 5.652, 7.361], [8.241, 4.316, 5.052], [0.747, 9.041, 7.919], [3.066, 1.718, 10.388], [1.846, 7.124, 11.693], [8.171, 8.341, 10.06], [8.496, 6.191, 13.387], [8.18, 1.117, 6.014], [0.695, 7.567, 5.642], [9.844, 1.242, 8.023], [0.072, 10.287, 5.82], [0.232, 5.026, 5.171], [9.022, 0.221, 10.327], [2.716, 5.594, 5.585], [6.854, 4.629, 5.867], [5.634, 1.477, 6.234], [7.288, 1.22, 8.425], [4.535, 4.817, 13.391], [9.772, 1.103, 6.372], [5.724, 0.649, 12.022], [5.046, 8.304, 6.813], [3.22, 8.6, 8.543], [7.439, 5.925, 10.863], [7.755, 6.871, 9.584], [6.85, 6.189, 6.377], [1.704, 8.725, 9.188], [0.929, 5.877, 7.6], [10.278, 2.436, 5.574], [8.312, 9.525, 11.151], [7.044, 1.832, 6.929], [7.056, 6.635, 18.094], [3.103, 3.152, 21.935], [5.497, 1.183, 18.561], [1.854, 6.643, 23.522], [5.958, 4.898, 23.945], [7.283, 3.613, 18.089], [2.817, 10.208, 19.788], [0.708, 4.894, 23.948], [1.855, 3.146, 23.521], [4.184, 1.284, 20.297], [8.353, 3.145, 21.936], [9.546, 1.479, 20.127], [7.067, 8.366, 20.017], [9.766, 8.394, 22.417], [7.105, 3.146, 23.522], [7.016, 4.994, 20.141], [2.959, 3.108, 19.723], [0.71, 8.394, 23.942], [4.517, 8.398, 22.417], [5.632, 10.147, 22.132], [5.604, 1.46, 16.693], [5.637, 4.86, 18.698], [2.402, 2.896, 17.562], [0.71, 1.396, 23.944], [8.352, 6.649, 21.935], [1.746, 1.531, 19.805], [4.407, 4.797, 16.841], [5.624, 8.418, 18.64], [3.151, 4.899, 23.894], [8.413, 3.257, 19.802], [0.38, 6.642, 22.132], [4.299, 9.985, 18.397], [4.302, 8.354, 20.299], [1.74, 8.345, 20.088], [8.181, 10.182, 19.754], [7.09, 1.468, 19.801], [0.382, 3.146, 22.131], [3.101, 10.145, 21.934], [1.893, 7.099, 17.684], [9.767, 4.894, 22.418], [1.861, 4.944, 19.313], [9.95, 3.602, 18.128], [8.435, 3.619, 16.447], [9.52, 9.968, 18.281], [8.402, 1.399, 23.893], [1.853, 10.144, 23.519], [0.366, 8.473, 18.62], [2.12, 4.994, 16.103], [9.52, 4.925, 20.358], [9.767, 1.396, 22.418], [5.959, 1.396, 23.947], [7.103, 6.647, 23.52], [3.536, 6.643, 16.466], [3.152, 8.396, 23.892], [2.928, 6.676, 19.863], [3.151, 1.398, 23.887], [4.225, 4.975, 20.303], [8.399, 4.897, 23.89], [4.517, 4.897, 22.418], [1.55, 10.063, 18.158], [8.402, 8.397, 23.894], [8.351, 10.148, 21.936], [8.363, 6.596, 19.831], [5.631, 3.146, 22.133], [3.102, 6.646, 21.935], [5.96, 8.399, 23.944], [9.108, 1.702, 16.64], [0.378, 10.145, 22.132], [3.333, 7.574, 14.75], [4.519, 1.396, 22.416], [7.105, 10.146, 23.523], [5.631, 6.648, 22.13], [3.287, 6.285, 11.73], [8.102, 7.628, 15.722], [9.573, 8.365, 20.278], [5.634, 3.324, 14.192], [0.229, 1.354, 18.171], [2.434, 8.563, 12.286], [9.904, 5.059, 15.831], [6.993, 5.192, 15.894], [6.902, 4.054, 12.756], [4.737, 3.096, 18.753], [0.482, 3.368, 13.965], [1.965, 1.24, 13.095], [7.708, 8.206, 13.829], [6.888, 9.823, 14.46], [10.288, 5.221, 13.859], [0.645, 5.199, 17.647], [9.334, 4.448, 11.95], [6.856, 10.021, 18.082], [7.314, 0.62, 15.976], [4.268, 8.136, 13.142], [5.505, 7.511, 16.396], [2.564, 0.192, 11.553], [4.393, 6.695, 18.449]]}, "structure_after_r2SCAN": {"cell_angstrom": [10.5, 10.5, 29.0], "elements": "Si O Si O Si O Si Si O O O Si O Si O O O Si O O O O Si O Si O O O O Si O O O O O O Si Si Si Si Si O O O O O Si O O O O O O O O O Si O O O Si Si O O O Si O Si O O Si Si O O Hf Hf O O Hf O Hf O O O O Hf Hf O Hf O Hf O O Hf O O O O O Hf O Hf O O O O Hf O O O O Hf O O Hf O O Hf Hf O O Hf O Hf Hf O Hf O O O Hf O O O Hf O O O O O O Hf Hf O O O O Sn Lu O O O O O O O Sn O Sn Sn O O Lu Sn O Sn O", "tags": "01010000111111011111110110011001001011101000011110000010000101001101001012122112212112211222111221112121111122121111221112221212122122122212122211111111111111111111111", "positions_angstrom": [[3.743, 9.258, 7.15], [4.482, 4.05, 10.702], [0.996, 9.025, 6.308], [1.529, 10.063, 10.119], [5.669, 6.847, 7.316], [3.729, 0.395, 7.363], [1.188, 6.043, 5.989], [9.689, 3.949, 5.758], [4.522, 10.148, 12.118], [9.135, 8.947, 12.383], [6.185, 7.532, 12.859], [8.728, 1.346, 9.182], [1.416, 7.466, 10.165], [9.999, 3.5, 10.735], [6.398, 7.084, 8.741], [10.131, 6.875, 18.178], [2.429, 3.946, 12.286], [7.917, 5.214, 12.184], [0.288, 4.493, 9.735], [5.7, 1.656, 10.673], [3.989, 3.042, 15.087], [0.463, 2.463, 11.462], [3.985, 4.706, 6.11], [5.692, 1.622, 13.287], [1.435, 2.76, 12.752], [5.349, 4.508, 5.185], [6.988, 3.467, 7.018], [8.801, 2.782, 9.95], [7.591, 2.843, 14.938], [10.188, 5.199, 8.423], [9.614, 4.097, 7.385], [6.988, 10.181, 11.634], [8.946, 6.193, 8.708], [3.477, 3.138, 6.349], [0.937, 6.571, 12.738], [4.702, 2.614, 8.43], [3.808, 4.75, 12.014], [7.21, 6.864, 16.308], [4.5, 2.548, 10.046], [4.295, 1.884, 7.046], [3.405, 3.875, 16.308], [2.595, 9.152, 6.001], [4.532, 5.652, 7.361], [8.241, 4.316, 5.052], [0.747, 9.041, 7.919], [3.145, 1.77, 10.429], [1.958, 7.196, 11.675], [8.183, 8.38, 10.008], [8.582, 6.236, 13.322], [8.18, 1.117, 6.014], [0.695, 7.567, 5.642], [9.844, 1.242, 8.023], [0.072, 10.287, 5.82], [0.232, 5.026, 5.171], [9.096, 0.244, 10.286], [2.716, 5.594, 5.585], [6.854, 4.629, 5.867], [5.634, 1.477, 6.234], [7.288, 1.22, 8.425], [4.667, 4.885, 13.346], [9.772, 1.103, 6.372], [5.832, 0.734, 11.995], [5.046, 8.304, 6.813], [3.22, 8.6, 8.543], [7.477, 5.966, 10.846], [7.768, 6.898, 9.567], [6.85, 6.189, 6.377], [1.715, 8.768, 9.192], [0.929, 5.877, 7.6], [10.278, 2.436, 5.574], [8.378, 9.556, 11.092], [7.044, 1.832, 6.929], [7.325, 6.855, 17.981], [3.412, 3.383, 21.801], [5.797, 1.417, 18.42], [2.163, 6.875, 23.387], [6.266, 5.13, 23.811], [7.549, 3.782, 17.995], [3.127, 10.425, 19.665], [1.017, 5.126, 23.813], [2.164, 3.377, 23.387], [4.493, 1.509, 20.161], [8.661, 3.377, 21.801], [9.848, 1.691, 19.99], [7.358, 8.593, 19.882], [10.075, 8.625, 22.283], [7.413, 3.378, 23.388], [7.298, 5.216, 20.007], [3.241, 3.312, 19.622], [1.019, 8.626, 23.807], [4.826, 8.629, 22.283], [5.94, 10.379, 21.997], [5.928, 1.703, 16.547], [5.917, 5.062, 18.573], [2.612, 3.066, 17.485], [1.019, 1.628, 23.81], [8.66, 6.88, 21.8], [2.045, 1.73, 19.716], [4.612, 4.96, 16.721], [5.914, 8.64, 18.516], [3.46, 5.131, 23.759], [8.714, 3.464, 19.681], [0.689, 6.874, 21.997], [4.607, 10.22, 18.264], [4.601, 8.573, 20.157], [2.037, 8.568, 19.972], [8.493, 10.402, 19.612], [7.39, 1.675, 19.667], [0.691, 3.378, 21.997], [3.41, 10.377, 21.799], [2.158, 7.299, 17.587], [10.076, 5.126, 22.284], [2.144, 5.157, 19.193], [10.214, 3.796, 18.015], [8.674, 3.765, 16.342], [9.826, 10.176, 18.134], [8.71, 1.631, 23.759], [2.162, 10.376, 23.384], [0.672, 8.698, 18.5], [2.318, 5.167, 16.023], [9.811, 5.154, 20.217], [10.076, 1.628, 22.283], [6.268, 1.628, 23.812], [7.412, 6.878, 23.386], [3.774, 6.813, 16.376], [3.461, 8.628, 23.758], [3.219, 6.897, 19.744], [3.46, 1.629, 23.752], [4.519, 5.202, 20.169], [8.707, 5.129, 23.756], [4.826, 5.129, 22.284], [1.868, 10.272, 18.036], [8.711, 8.628, 23.759], [8.66, 10.379, 21.802], [8.643, 6.815, 19.709], [5.94, 3.378, 21.998], [3.411, 6.878, 21.8], [6.269, 8.63, 23.81], [9.365, 1.872, 16.557], [0.687, 10.377, 21.997], [3.51, 7.778, 14.687], [4.828, 1.628, 22.281], [7.414, 10.378, 23.388], [5.94, 6.88, 21.996], [3.376, 6.34, 11.679], [8.366, 7.747, 15.603], [9.869, 8.596, 20.14], [5.805, 3.386, 14.177], [0.554, 1.563, 18.031], [2.568, 8.64, 12.228], [10.102, 5.24, 15.751], [7.203, 5.328, 15.852], [6.977, 4.073, 12.654], [4.995, 3.31, 18.612], [0.554, 3.438, 13.937], [2.037, 1.294, 13.091], [7.837, 8.28, 13.75], [7.073, 9.925, 14.38], [10.395, 5.301, 13.784], [0.883, 5.401, 17.567], [9.424, 4.496, 11.91], [7.158, 10.238, 17.942], [7.61, 0.761, 15.856], [4.428, 8.265, 13.071], [5.762, 7.662, 16.236], [2.627, 0.238, 11.549], [4.672, 6.912, 18.309]]}, "run_times": ["melt and quench of 2 cells with the learned potential PET-MAD, 64 runs (167 atoms): 2,305 to 6,877 s each on 4 vCPUs (AMD EPYC, Intel Xeon).", "r²SCAN relaxation, 128 runs (167 atoms): 154 to 1,148 s each on 16 vCPUs (AMD EPYC, Intel Xeon).", "HSE06 single point, 4 runs (167 atoms): 559 to 958 s each on 16 vCPUs (AMD EPYC, Intel Xeon)."]}